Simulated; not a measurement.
{"formula": "Cu3Mg(OH)6Cl2", "space_group": "P-3m1", "property": "relaxed structure and ground state", "method": {"name": "RPBE", "program": "dft", "in_general": "The crystal is relaxed with density functional theory in a plane-wave PAW code, using RPBE, a GGA functional, with spin. DFT starts from a learned potential's guess (PET-MAD or PET-OMat) where that lies near the starting structure, and from the starting structure too where the guess goes far. A few collinear magnetic orders are tried wherever a moment survives, and the relaxation keeps the starting symmetry unless such an order lowers it. All this is at 0 K, for perfectly ordered crystals, without zero-point energy, spin–orbit coupling, a Hubbard U or long-range dispersion forces."}, "caution": "Some of these results are doubtful; see the notes after them.", "structure": {"cell": {"a": 6.436, "c": 5.994}, "sites": [["Cu", "3e", 0.5, 0, 0], ["Mg", "1a", 0, 0, 0], ["O", "6i", 0.1765, 0.8235, 0.1493], ["H", "6i", 0.2008, 0.7992, 0.3068], ["Cl", "2d", "1/3", "2/3", 0.6171]], "relaxed_in": "RPBE", "starting_structure": "a measured one from the Crystallography Open Database", "before_relaxation": {"space_group": "P-3m1", "cell": {"a": 6.273, "c": 5.747}, "sites": [["Cu", "3e", 0.5, 0, 0], ["Mg", "1a", 0, 0, 0], ["O", "6i", 0.1759, 0.8241, 0.1558], ["H", "6i", 0.203, 0.797, 0.283], ["Cl", "2d", "1/3", "2/3", 0.6364]]}}, "values": {"volume_Å3_per_atom": 11.95, "density_g_per_cm3": 3.0, "formation_energy_eV_per_atom": -0.931, "band_gap_eV": 0.84, "least_direct_gap_eV": 0.89, "magnetic_order": "antiferromagnetic", "net_spin_moment_μB_per_formula_unit": 0.0, "largest_atomic_spin_moment_μB": 0.61}, "measured": ["Measured at 293 K: a = 6.273 Å and c = 5.747 Å (Malcherek and Schlüter, Acta Crystallographica B, 2007; COD 2102738). The relaxed volume is 9.8% larger. In the measured cell, the relaxed fractional coordinates put every atom within 0.14 Å of its measured place."], "notes_on_the_results": {"notes": ["Relaxed Cu₃Mg(OH)₆Cl₂: space group P-3m1, 18 atoms in the primitive cell, 11.95 Å³ per atom, 3.00 g/cm³", "Neighbours: Cu has 4 O at 2.02 Å and 2 Cl at 2.95 Å [CuO₄Cl₂ octahedron, uneven bonds, angles 83 to 97°]. Mg has 6 O at 2.16 Å. O has 1 H at 0.98 Å, 2 Cu at 2.02 Å and 1 Mg at 2.16 Å. H has 1 O at 0.98 Å, and faces 1 Cl at 2.38 Å (O–H···Cl 158°). Cl has 3 H at 2.38 Å on other atoms and 3 Cu at 2.95 Å. The shortest Cu–Cu distance is 3.22 Å and Cu–Mg 3.22 Å.", "The strongest bonds, judged by their lengths, form layers, and the shortest contact between those is H–Cl at 2.38 Å. Between atoms other than H it is O–Cl at 3.30 Å.", "DFT ends in this structure both from the starting structure and from a learned potential's guess.", "Formation energy: −0.931 eV per atom, from fcc Cu (space group Fm-3m), hcp Mg (space group P6_3/mmc), O₂ molecules, H₂ molecules and Cl₂ molecules.", "Magnetism: antiferromagnetic, with no net moment. Spins are opposed in 2/3 of the Cu–Cu pairs at 3.22 Å. The moments within atomic spheres, whose radii are about 0.4 of each atom's shortest bond and so grow with it, are Cu ±0.61; O ±0.07 and 0.00 μB.", "This is the lowest state found from eight collinear starts. On the structure relaxed from parallel spins, rougher runs with fewer k-points give the states these energies in meV per Cu, by the share of Cu–Cu pairs that are opposed: this order (2/3 at 3.22 Å, 1/3 at 5.57 Å and all at 5.99 Å), −1.7; 1/3 at 3.22 Å, 2/3 at 5.57 Å and none at 5.99 Å, −1.6; 2/3 at 3.22 Å, 1/3 at 5.57 Å and none at 5.99 Å, −1.6; 2/3 at 3.22 Å, 2/3 at 5.57 Å and all at 5.99 Å, −0.2; parallel, 0. With each relaxed and with the full k-points, this state lies 2.6 meV per Cu below parallel spins. The list leaves out further states, from −0.1 up.", "This order shifts atoms by up to 0.02 Å, which is averaged out in the structure above.", "Band gap (RPBE): 0.84 eV, indirect. The least direct gap is 0.89 eV. That is in the zone of the magnetic cell, which is twice as large as the crystal's primitive cell and folds its bands."]}, "run_times": {"this_calculation": ["RPBE single point, 9 runs: from 4 s (18 atoms, 80 k-points, light settings) to 46 s (18 atoms, 288 k-points, spin-polarised) on 4 vCPUs (AMD EPYC), summing to 2.5 min.", "RPBE single point, 4 runs (36 atoms, spin-polarised, light settings): from 5 s (36 k-points) to 11 s (40 k-points) on 16 vCPUs (AMD EPYC), summing to 30 s.", "RPBE relaxation, 6 runs (spin-polarised): from 9 s (18 atoms, 180 k-points, 2 steps) to 29 s (36 atoms, 144 k-points, 2 steps) on 16 vCPUs (AMD EPYC), summing to 1.9 min.", "RPBE relaxation (18 atoms, 4×4×4 k-mesh, spin-polarised, 7 steps): 39 s on 4 vCPUs (AMD EPYC).", "RPBE single point with band energies, 2 runs (36 atoms, 144 k-points, spin-polarised): 41 s (bands at 17 k-points) and 58 s (bands at 103 k-points) on 16 vCPUs (AMD EPYC).", "Together these used 78 vCPU-minutes."]}}